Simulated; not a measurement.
{"material": "rock-salt MgO with 5 Be for Mg in 16 formula units, with its cations in a quasi-random order, stress-free", "wanted": "its energy against competing phases", "series": ["rock-salt MgO with n times 1 Be for Mg, with its cations in a quasi-random order, stress-free: the share changes"], "method": "Plane-wave PAW DFT in VASP 6.6.1 (a patched build, r10), at 0 K and without spin, in a neutral periodic cell, Mg₁₁Be₅O₁₆. It has a cutoff of 600 eV, mostly the GW potentials, a correction for Pulay stress, and 16 k-points, moved a quarter of a step off Γ. Its cations' order is the one in that cell whose pair correlations are nearest to a random alloy's. The learned potential PET-MAD searched for distortions from 198 shaken starts, and PBEsol relaxed its lowest 3 minima and went on from the lowest. As each Be can leave its site in many ways, the stress-free cell at first had three searches, of which a later one replaced the first only if PBEsol put it 3 meV per formula unit lower. As the cell repeats, its added Be atoms form endless sheets of sites under 4 Å apart. Each functional relaxed the atoms and the lattice itself, and went on downhill wherever a vibration at Γ was unstable, alone or with a strain, whose stiffness was taken from the learned potential. So only distortions with this cell's period were tried. PBEsol then relaxed the cell again from the lowest minimum of at least eight more searches, each four times as long as the first and from another seed. None ended in another form of this phase that was clearly lower. Lower forms may remain. Each other phase has its own search and relaxations, in a cell and on a k-mesh of its own. The wurtzite cell had no test of its vibrations in DFT. The wurtzite's search gave more than one form that PBEsol put within 20 meV per formula unit of its lowest, or within 5 meV for each 1% less volume, so r²SCAN+rVV10 and the LDA relaxed each of them. HSE06's energies are for the r²SCAN+rVV10 structures, as PBEsol's on a fine k-mesh plus the hybrid's change from it on a coarse one.", "definitions": "A formula unit is that of the undoped host, MgO, with its share of any added or missing atoms. Energies have no zero-point or thermal part, and no surfaces. A cell's framework is the bonds of the cations on Mg's sites, up to 1.3 times each one's mean length. The cell counts as its phase while it keeps most of the ideal framework's bonds, gains few others, and keeps roughly its shape, so it may be tilted, distorted, or rebuilt around a dopant. Coordinations are Hoppe's effective ones. Wurtzite includes its flattened form, in which each atom has five bonds. Other compounds of these elements, which weren't tried, may lie lower.", "known_errors": ["Against measurements, where the first method is judged by marks that were set beforehand.", "Whether (Be,Mg)O films grow as rock salt or as wurtzite, in r²SCAN+rVV10, PBEsol, the LDA and HSE06: it's right in 2, 2, 2 and 2 of 2 (mark 100%). That passes.", "No energy of splitting has a check against measurements.", "In four cases, finer k-meshes moved these energies by up to 1.5 meV per formula unit (6% of that difference), and HSE06's by up to 4 meV (1% of that one).", "A doped cell is one arrangement, and not an average over them. So the arrangement, and the cell's shape, can decide the sign of a change, and of a trend with the share.", "The learned potential slightly favours polar forms. Of the first 135 cells that were searched again from another seed, two ended lower, by 1 and 4 meV per formula unit. "], "a_formula_unit_could_split_into": {"rock-salt MgO": 0.687, "wurtzite BeO": 0.313}, "the wurtzite phase's energy over the rock-salt one's, in meV per formula unit": {"r²SCAN+rVV10": 18.4, "PBEsol": -0.7, "LDA": 20.6, "HSE06": -21.7, "methods_agree_on_the_sign": "no"}, "its energy over the compounds into which it could split, in meV per formula unit": {"r²SCAN+rVV10": 331.8, "PBEsol": 321.7, "LDA": 340.2, "HSE06": 325.1, "methods_agree_on_the_sign": "yes"}, "changes": {"from": "rock-salt MgO, stress-free", "the wurtzite phase's energy over the rock-salt one's, in meV per formula unit": {"r²SCAN+rVV10": -136.9, "PBEsol": -133.5, "LDA": -141.7, "HSE06": -124.4, "methods_agree_on_the_sign": "yes"}}, "each_phase_in_r²SCAN+rVV10": {"rock-salt": {"space_group": "P1", "a_b_c_A": [4.007, 4.174, 4.283], "volume_per_formula_unit_A3": 17.89, "mean_bond_A_and_coordination": {"Be": [1.605, 3.1], "Mg": [2.07, 5.6]}, "framework's_bonds": {"ideal": 96, "lost": 14, "new": 0}, "largest_shift_from_an_ideal_site_A": 1.12, "HSE06_gap_eV": 6.59}, "wurtzite": {"space_group": "P1", "a_b_c_A": [3.202, 3.112, 4.729], "volume_per_formula_unit_A3": 20.1, "mean_bond_A_and_coordination": {"Mg": [1.964, 4.1], "Be": [1.669, 3.7]}, "framework's_bonds": {"ideal": 64, "lost": 1, "new": 3}, "largest_shift_from_an_ideal_site_A": 0.64, "HSE06_gap_eV": 5.79}, "rock-salt MgO": {"space_group": "Fm-3m", "a_b_c_A": [4.187, 4.187, 4.187], "volume_per_formula_unit_A3": 18.35, "mean_bond_A_and_coordination": {"Mg": [2.093, 6.0]}, "framework's_bonds": {"ideal": 48, "lost": 0, "new": 0}, "largest_shift_from_an_ideal_site_A": 0.0, "HSE06_gap_eV": 6.66}, "wurtzite BeO": {"space_group": "P6_3mc", "a_b_c_A": [2.691, 2.691, 4.37], "volume_per_formula_unit_A3": 13.7, "mean_bond_A_and_coordination": {"Be": [1.645, 4.0]}, "framework's_bonds": {"ideal": 16, "lost": 0, "new": 0}, "largest_shift_from_an_ideal_site_A": 0.03, "HSE06_gap_eV": 9.6}}, "run_times": ["a search with the learned potential PET-MAD, 5 runs (8 to 32 atoms): 26 to 216 s each on 16 vCPUs (AMD EPYC, Intel Xeon).", "a search with the learned potential PET-MAD, 17 runs (32 atoms): 121 to 248 s each on 32 vCPUs (AMD EPYC, Intel Xeon).", "PBEsol relaxation in VASP, 13 runs (32 atoms): 20 to 225 s each on 32 vCPUs (AMD EPYC, Intel Xeon).", "PBEsol forces on displaced atoms in VASP, 14 runs (32 atoms): 368 to 1,808 s each on 32 vCPUs (AMD EPYC, Intel Xeon).", "forces on displaced atoms in VASP, with no result as it passed its time limit, 2 runs: 9,004 s each on 32 vCPUs (Intel Xeon).", "r²SCAN+rVV10 relaxation in VASP, 3 runs (32 atoms): 207 to 563 s each on 32 vCPUs (AMD EPYC, Intel Xeon).", "PBEsol permittivity and Born charges by perturbation theory in VASP, 2 runs (32 atoms): 219 to 231 s each on 32 vCPUs (AMD EPYC, Intel Xeon).", "r²SCAN+rVV10 forces on displaced atoms in VASP, 11 runs (32 atoms): 272 to 716 s each on 32 vCPUs (AMD EPYC, Intel Xeon).", "LDA relaxation in VASP, 3 runs (32 atoms): 38 to 141 s each on 32 vCPUs (AMD EPYC).", "LDA forces on displaced atoms in VASP, 7 runs (32 atoms): 58 to 357 s each on 32 vCPUs (AMD EPYC, Intel Xeon).", "r²SCAN+rVV10 relaxation under constant forces in VASP, 2 runs (32 atoms): 580 to 611 s each on 32 vCPUs (AMD EPYC, Intel Xeon).", "PBEsol relaxation under constant forces in VASP, 2 runs (32 atoms): 105 to 130 s each on 32 vCPUs (AMD EPYC).", "LDA permittivity and Born charges by perturbation theory in VASP (32 atoms): 175 s on 32 vCPUs (Intel Xeon).", "LDA relaxation under constant forces in VASP, 2 runs (32 atoms): 114 to 148 s each on 32 vCPUs (AMD EPYC).", "r²SCAN+rVV10 levels on a fine mesh in VASP (32 atoms): 111 s on 32 vCPUs (Intel Xeon).", "PBEsol levels on a fine mesh in VASP, 3 runs (32 atoms): 73 to 138 s each on 32 vCPUs (AMD EPYC, Intel Xeon).", "LDA levels on a fine mesh in VASP (32 atoms): 69 s on 32 vCPUs (Intel Xeon).", "HSE06 single point in VASP, 4 runs (8 to 32 atoms): 30 to 343 s each on 32 vCPUs (AMD EPYC, Intel Xeon).", "dielectric-dependent hybrid single point in VASP (32 atoms): 486 s on 32 vCPUs (AMD EPYC).", "PBEsol relaxation in VASP, 4 runs (8 to 16 atoms): 9 to 29 s each on 16 vCPUs (AMD EPYC, Intel Xeon).", "PBEsol forces on displaced atoms in VASP (16 atoms): 86 s on 16 vCPUs (AMD EPYC).", "r²SCAN+rVV10 relaxation in VASP, 2 runs (8 to 16 atoms): 57 to 439 s each on 16 vCPUs (AMD EPYC, Intel Xeon).", "PBEsol permittivity and Born charges by perturbation theory in VASP (16 atoms): 111 s on 16 vCPUs (Intel Xeon).", "r²SCAN+rVV10 forces on displaced atoms in VASP (16 atoms): 383 s on 16 vCPUs (AMD EPYC).", "LDA relaxation in VASP, 2 runs (8 to 16 atoms): 5 to 36 s each on 16 vCPUs (Intel Xeon).", "LDA forces on displaced atoms in VASP (16 atoms): 42 s on 16 vCPUs (AMD EPYC).", "PBEsol levels on a fine mesh in VASP, 2 runs (8 to 16 atoms): 25 to 38 s each on 16 vCPUs (AMD EPYC, Intel Xeon)."]}